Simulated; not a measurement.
{"formula": "CaAu2GeSe4", "space_group": "I222", "property": "refractive index and optical absorption", "method": {"name": "r²SCAN+rVV10 by independent particles, moved to HSE06's gap, without excitons, local fields, phonons or spin–orbit coupling", "program": "dft", "known_error": "In our tests on 54 crystals with direct gaps over 1.2 eV, it missed the refractive index measured below the gap by 3% on average, while Abbe numbers were about a quarter too high, and absorption near the edge was often only half the measured."}, "notes": ["Local fields would lower the index and the absorption most for light polarised perpendicular to its layers. In our tests on four layered semiconductors, that index less the one within the layers was 0.2 to 0.6 too high, so a large birefringence may be half the real one, and a small one many times too small or of the wrong sign. If p, d or f levels of Au form a band edge, spin–orbit coupling mixes them, which can brighten a weak or forbidden transition, though not one that parity forbids, and can shrink the spread between polarisations.", "The onsets share the error of HSE06's gap. In our tests on 150 semiconductors to which it gave 1 to 4 eV, HSE06 missed the measured gap by 0.3 eV on average, and was up to about 1 eV too narrow in ionic ones.", "Coordinates of k are in the reciprocal axes of the conventional cell.", "The remaining notes are on the crystal's structure and ground state.", "The gap in r²SCAN+rVV10 is typically 20 to 30% too narrow, by our tests."], "caution": "Some of these results are doubtful; see the notes after them.", "structure": {"cell": {"a": 6.584, "b": 7.136, "c": 8.773}, "sites": [["Ca", "2a", 0, 0, 0], ["Au", "4h", 0.5, 0.2866, 0], ["Ge", "2d", 0, 0.5, 0], ["Se", "8k", 0.2004, 0.3049, 0.1622]], "relaxed_in": "r²SCAN+rVV10", "starting_structure": "a calculated one from the Alexandria database"}, "values": {"refractive_index_at_long_wavelengths": 2.73, "electronic_permittivity": 7.44, "refractive_index_at_589_nm": 3.02, "refractive_index_at_589_nm_by_polarisation": {"along a": 3.15, "along b": 2.84, "along c": 3.07}, "birefringence_at_long_wavelengths": 0.247, "birefringence_at_589_nm": 0.309, "abbe_number": null, "onset_of_direct_absorption_at_1_per_μm_eV": 2.49, "onset_above_band_gap_eV": 0.91, "onset_of_direct_absorption_at_10_per_μm_eV": 2.83, "direct_absorption_at_589_nm_per_μm": 0.39, "efficiency_of_an_ideal_solar_cell_0.5_μm_thick_by_direct_absorption_percent": 12.7}, "ground_state": {"method": "r²SCAN+rVV10", "program": "dft", "energy_above_hull_meV_per_atom": 68, "magnetic_order": "none"}, "notes_on_the_results": {"notes": ["Every transition is moved up by 0.48 eV, which makes the least direct gap 1.62 eV, as in HSE06. The band gap in HSE06 is 1.58 eV, and without phonons nothing is absorbed between the two.", "The transition across r²SCAN+rVV10's least direct gap, at the zone-boundary point k = (0, 0, 1), is weak: its Kane energy 2|p|²/m is 0.12 eV, as a mean over polarisations (0.00 along a, 0.35 along b and 0.00 along c). The first transition at that point whose mean Kane energy is 1 eV or more lies 1.48 eV higher.", "Direct absorption that is under 1 per μm, but can still matter in a thick piece, begins at the least direct gap of 1.62 eV.", "Some polarisation reaches 1 per μm at 2.37 eV, and at 2.56 eV all of them do, a spread of 0.18 eV. By axis, it is first reached at 2.56 eV along a, 2.37 eV along b and 2.47 eV along c.", "Up to 9 eV, the mean ε₂, smoothed, has peaks of 9.6 at 4.1 eV and 12 at 5.2 eV.", "Light of 589 nm lies above the direct gap, so the index there is the real part of a complex one, which we haven't tested and which can change fast with the wavelength. The mean index rises by 0.3324 from 656 to 486 nm, for an Abbe number of 6.1, which doesn't count, since the crystal absorbs at or near those wavelengths.", "Sunlight (AM1.5G) offers 26.2 mA/cm² above the band gap of 1.58 eV, of which a film 500 nm thick on a mirror, with no reflection at its front, absorbs 10.9. With only the radiative loss of a perfect absorber with that gap, a film's efficiency would be 12.7%.", "Spin–orbit coupling, which is left out, narrows the band gap by 0.06 eV, but hardly changes the least direct one."]}, "run_times": {"this_property": ["HSE06 single point (8 atoms, 4×4×4 k-mesh): 22 s on 16 vCPUs (AMD EPYC).", "r²SCAN+rVV10 single point with independent-particle optics, 2 runs (8 atoms, 96 k-points): 28 s (1 k-point for the optics, 18 empty bands) and 5.0 min (43 empty bands) on 4 vCPUs (AMD EPYC).", "Together these used 28 vCPU-minutes."]}}